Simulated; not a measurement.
{"formula": "Ca2ScNpN4", "space_group": "P2/m", "property": "electric field gradients and quadrupole couplings", "method": {"name": "r²SCAN", "program": "dft", "known_error": "In our tests on 74 crystals, none a known magnet or with a U, 83 quadrupole couplings lay typically 10% from the measured ones, but small ones can be far off, and in four salts with nearly degenerate d orbitals Fe's Mössbauer splittings were mostly 1.6 to 3 times too large."}, "notes": ["The gradients are for atoms at rest. Vzz is the tensor's principal value of largest size. A coupling is the size of eQVzz/h, for the isotope's tabulated quadrupole moment Q (Stone, IAEA, INDC(NDS)-0833, 2021). A site's number counts its element's sites in the structure's order.", "Spin–orbit coupling is left out, which can move the gradients at and beside Np. In our tests it moved some heavy elements' by next to nothing, and Bi's in Bi₂Se₃ by over half.", "The gradients are those of the magnetic state, whose order, uneven filling of the orbitals or slight distortion can give a site a gradient or an asymmetry that the structure's symmetry forbids. Where it makes a site's atoms differ, the largest is given. An NQR line leaves out the hyperfine field of that order, which would split it.", "The remaining notes are on the crystal's structure and ground state.", "A partly filled 5f shell has several states in r²SCAN, and a calculation can end in one that is up to 0.1 eV per atom above the lowest, with another gap and another ranking of the magnetic orders.", "The ground state's moments on neptunium are the spins alone, without the orbital moments that spin–orbit coupling brings. The real moments on neptunium, and their order, may be quite different, or they may vanish.", "r²SCAN puts the filled 5f levels of neptunium too high and the empty ones too low, so the real gap may be much wider than r²SCAN's.", "With spin–orbit coupling a gap in r²SCAN is usually too narrow, so it needn't be nearer the real one than the gap without.", "r²SCAN can choose the wrong magnetic order, or give one to a crystal that really has none."], "caution": "Some of these results are doubtful; see the notes after them.", "values": {"sites": {"Ca1": {"Vzz_1e21_V_per_m2": -2.1, "asymmetry": 0.82, "isotope": "43Ca", "quadrupole_coupling_size_MHz": 2.07, "highest_NQR_line_MHz": 0.412}, "Ca2": {"Vzz_1e21_V_per_m2": -2.92, "asymmetry": 0.03, "isotope": "43Ca", "quadrupole_coupling_size_MHz": 2.88, "highest_NQR_line_MHz": 0.616}, "Sc": {"Vzz_1e21_V_per_m2": -4.51, "asymmetry": 0.33, "Vzz_axis": "towards a neighbouring N", "isotope": "45Sc", "quadrupole_coupling_size_MHz": 24.0, "highest_NQR_line_MHz": 5.09}, "Np": {"Vzz_1e21_V_per_m2": null}, "N1": {"Vzz_1e21_V_per_m2": -0.66, "asymmetry": 0.28, "isotope": "14N", "quadrupole_coupling_size_MHz": 0.328, "highest_NQR_line_MHz": 0.269}, "N2": {"Vzz_1e21_V_per_m2": 0.7, "asymmetry": 0.25, "isotope": "14N", "quadrupole_coupling_size_MHz": 0.346, "highest_NQR_line_MHz": 0.281}}}, "structure": {"cell": {"a": 5.737, "b": 3.445, "c": 5.887, "beta": 107.47}, "sites": [["Ca", "1a", 0, 0, 0], ["Ca", "1e", 0.5, 0.5, 0], ["Sc", "1f", 0, 0.5, 0.5], ["Np", "1g", 0.5, 0, 0.5], ["N", "2m", 0.2531, 0, 0.7093], ["N", "2n", 0.2547, 0.5, 0.2795]], "relaxed_in": "r²SCAN", "starting_structure": "a calculated one from the Alexandria database"}, "ground_state": {"method": "r²SCAN", "program": "dft", "energy_above_hull_meV_per_atom": 22, "magnetic_order": "ferromagnetic", "kind_of_order_is_decided_in_this_method": false}, "notes_on_the_results": {"notes": ["In 10²¹ V/m², Vzz comes out as +41.8 (asymmetry 0.05) at Np. That isn't given as a value, since the f shell may be partly filled, and this calculation can't be relied on for which of its orbitals are filled.", "Where the asymmetry is near 1, Vzz's sign and axis say little.", "The remaining notes are on the crystal's structure and ground state.", "The magnetic order is undecided, since the lowest states are too close to rank with confidence.", "The gap depends on the order: in r²SCAN and on the same k-points, another state, with opposed spins and no net moment, has a gap that is 0.11 eV wider."]}, "run_times": {"this_property": ["r²SCAN single point with electric field gradients (8 atoms, 392 k-points, spin-polarised): 12 s on 16 vCPUs (AMD EPYC)."]}}